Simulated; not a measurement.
{"series": "(Cp)* → cyclo[CCHCHCHCH]* + H* (Cp is cyclopentadienyl, C5H5) on Ir(111)", "what_changes": "the layer that covers the face", "about": "These values are gathered from the members' own records, and the series may have further members that aren't given here. A pair of members is compared in the methods that have both. The methods disagree on it if two put it in opposite orders, each by more than any stated margin, and it's otherwise too close to tell if one is within that margin. Signs are counted likewise. A percentage is null where the mean size is within the margin. Agreement between methods doesn't show that they're right.", "quantities": [{"quantity": "the top above the reactants, in eV", "methods_and_checks": ["Plane-wave PAW DFT. rev-vdW-DF2 made the structures and vibrations, from starts that learned potentials proposed, and r²SCAN+rVV10, optB88-vdW and RPBE are single points on those structures. optB88-vdW is close kin to rev-vdW-DF2, so their agreement shows little. RPBE has no dispersion, so it binds large fragments too weakly, to the slab and to each other. A star marks what is adsorbed. Energies are electronic, with no zero-point energy unless they say so. PET-MAD ran with D3 dispersion. A covered cell keeps its whole layer, and no barrier to getting through that is counted. Against 15 barriers of small molecules on Ru, Rh, Ir and NiAl, derived from measurements (three are those of functionals that match molecular beams, one of them RPBE), the mean absolute error was 0.41 eV (46% of the mean size) in rev-vdW-DF2, 0.50 (55%) in r²SCAN+rVV10, 0.35 (39%) in optB88-vdW and 0.16 (18%) in RPBE. On average rev-vdW-DF2 put the 7 from the gas 0.56 eV (77%) too low, the 5 splittings on the surface 0.29 eV (31%) too low and the 3 recombinations 0.28 eV (22%) too high. In rev-vdW-DF2, 29 differences between them of over 0.2 eV (0.87 on average) were 58% off, and 86% had the right sign. So rev-vdW-DF2 missed our pass mark (0.2 eV and 25%, with differences under 50% off and 85% right in sign). RPBE met it. Trends between faces are barely tested. No measured case had a halogen, a precursor or a large ligand, or was on Mo or a silicide. That check is of clean faces. Among spectators only two values were checked, water's binding among O on Ru and CO's barrier to burning among O on Rh (with 0.44 of a layer, against the measured 0.5), and the mean absolute error was 0.18 eV (20% of the mean size) in rev-vdW-DF2, 0.33 (37%) in r²SCAN+rVV10, 0.18 (21%) in optB88-vdW and 0.27 (30%) in RPBE. These are too few for a pass."], "members": [{"member": "none", "rev-vdW-DF2": 1.15, "r²SCAN+rVV10": 1.15, "optB88-vdW": 1.21, "RPBE": 1.21}, {"member": "N*, 4 in the cell, or 3.9 a nm²", "rev-vdW-DF2": 1.19, "r²SCAN+rVV10": 1.2, "optB88-vdW": 1.19, "RPBE": 1.06}], "agreement": {"margin": 0.05, "all methods but RPBE": {"on_each_member's_sign": {"agree": 2, "disagree": 0}, "on_each_pair's_order": {"agree": 0, "disagree": 0, "too_close_to_tell": 1}}, "all methods": {"on_each_member's_sign": {"agree": 2, "disagree": 0}, "on_each_pair's_order": {"agree": 0, "disagree": 0, "too_close_to_tell": 1}}, "r²SCAN+rVV10 against rev-vdW-DF2": {"on_each_member's_sign": {"agree": 2, "disagree": 0}, "on_each_pair's_order": {"agree": 0, "disagree": 0, "too_close_to_tell": 1}, "mean_difference": 0.005, "mean_absolute_difference_as_percent_of_the_mean_size": 0.4, "mean_absolute_difference_in_changes_between_members_as_percent_of_their_mean_size": null}, "optB88-vdW against rev-vdW-DF2": {"on_each_member's_sign": {"agree": 2, "disagree": 0}, "on_each_pair's_order": {"agree": 0, "disagree": 0, "too_close_to_tell": 1}, "mean_difference": 0.03, "mean_absolute_difference_as_percent_of_the_mean_size": 2.6, "mean_absolute_difference_in_changes_between_members_as_percent_of_their_mean_size": null}, "RPBE against rev-vdW-DF2": {"on_each_member's_sign": {"agree": 2, "disagree": 0}, "on_each_pair's_order": {"agree": 0, "disagree": 0, "too_close_to_tell": 1}, "mean_difference": -0.035, "mean_absolute_difference_as_percent_of_the_mean_size": 8.1, "mean_absolute_difference_in_changes_between_members_as_percent_of_their_mean_size": null}}}]}